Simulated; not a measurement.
{"formula": "Mn3Co5", "space_group": "Cmmm", "property": "relaxed structure and formation energy", "method": {"name": "r²SCAN", "program": "dft", "known_error": "On magnetic metals in our tests, it missed measured formation enthalpies by 0.08 eV per atom and volumes by 2% on average. Its competing phases and elements may have used one too. Put on one zero, their energies agreed within 0.13 meV per atom in nine of ten, but about one magnetic run in fifty ended in another state."}, "notes": ["A learned potential took the relaxation's first steps, and DFT finished it. No distortion of lower symmetry was looked for, except any that an order of spins or orbitals brings, so the crystal may be unstable against one.", "The hull is built from a list of measured and predicted phases of these elements, in the same method. Most of those were relaxed by a learned potential and then loosely by DFT, which in a few left the potential's cell as it was.", "In our tests the cohesive energies of 22 transition metals missed by 0.4 eV per atom on average, and a compound carries its elements' errors in proportion.", "The states at the Fermi level are averaged over about 0.1 eV.", "A label such as Mn1 counts that element's sites, in the structure's order.", "The formation energy is relative to antiferromagnetic δ-Mn (lower in r²SCAN than its usual form) and ferromagnetic fcc Co (lower in r²SCAN than its usual form).", "Our list of phases has no other structure of this formula, so none was compared.", "r²SCAN puts the magnetic metals Cr, Fe and Co too low in energy beside many of their compounds, so one that has been made can seem unstable, most of all where that element is among its competing phases. In our tests, the formation energies of CoSb, Co₂P, Zr₂Co, HfCo₂, FeGe, FeSi and Cr₃Si lay about 0.1 to 0.2 eV per atom above measured ones, but those of Pt's alloys with Cr or Fe (CrPt₃, FePt, FePt₃ and Fe₃Pt) lay about as far below.", "r²SCAN can give a metal moments that are too large, or that the real one lacks, and can choose the wrong order.", "r²SCAN's large moments on Mn made several metals' volumes over 5% too large in our tests."], "values": {"formation_energy_eV_per_atom": -0.142, "energy_above_hull_meV_per_atom": 18, "cohesive_energy_eV_per_atom": 4.31, "band_gap_eV": 0.0, "states_at_fermi_level_per_eV_per_atom": 0.41, "unenhanced_sommerfeld_coefficient_mJ_per_K2_per_mol_of_atoms": 0.97, "density_g_per_cm3": 8.22, "volume_Å3_per_atom": 11.6, "magnetic_order": "ferromagnetic", "kind_of_order_is_decided_in_this_method": true, "net_moment_μB_per_formula_unit": 18.09, "dimensions_of_bonding": 3, "is_polar": false, "nearest_neighbours_Å": {"Co–Co": 2.44, "Mn–Co": 2.47}, "neighbours": {"Mn1": "10 Co (4 at 2.47, 4 at 2.50 and 2 at 2.85 Å) and 4 Mn at 2.83 Å", "Mn2": "10 Co (8 at 2.47 and 2 at 2.88 Å) and 4 Mn (2 at 2.83 and 2 at 2.85 Å)", "Co1": "8 Co (4 at 2.44 and 4 at 2.47 Å) and 6 Mn (2 at 2.85 and 4 at 2.88 Å)", "Co2": "6 Mn at 2.47 Å and 8 Co (2 at 2.47 and 6 at 2.85 Å)", "Co3": "7 Co (2 at 2.44, 1 at 2.74 and 4 at 2.85 Å) and 6 Mn (4 at 2.47 and 2 at 2.50 Å)"}, "lowest_mixture_of_other_formulas": [{"formula": "MnCo2", "space_group": "Cmmm", "share_of_atoms": 0.875, "formation_energy_eV_per_atom": -0.151, "structure_is_from": "our own calculations"}, {"formula": "Mn2Co", "space_group": "I4/mmm", "share_of_atoms": 0.125, "formation_energy_eV_per_atom": -0.227, "structure_is_from": "our own calculations"}], "energy_above_that_mixture_meV_per_atom": 18}, "structure": {"cell": {"a": 5.707, "b": 8.064, "c": 4.033}, "sites": [["Mn", "2a", 0, 0, 0], ["Mn", "4j", 0, 0.2455, 0.5], ["Co", "2b", 0.5, 0, 0], ["Co", "4e", 0.25, 0.25, 0], ["Co", "4h", 0.2601, 0, 0.5]], "relaxed_in": "r²SCAN", "before_relaxation": {"source": "a calculated one from the Alexandria database", "space_group": "Cmmm", "cell": {"a": 5.723, "b": 8.074, "c": 4.047}, "sites": [["Mn", "2a", 0, 0, 0], ["Mn", "4j", 0, 0.2475, 0.5], ["Co", "2b", 0.5, 0, 0], ["Co", "4e", 0.25, 0.25, 0], ["Co", "4h", 0.2553, 0, 0.5]]}}, "run_times": {"relaxation_and_ground_state": ["The learned potential PET-OMat, first guess at the structure, which DFT may not use (8 atoms): 9 s on 4 vCPUs (AMD EPYC).", "r²SCAN single point, 10 runs (8 atoms, spin-polarised): from 8 s (90 k-points) to 22 s (480 k-points, light settings) on 4 vCPUs (AMD EPYC), summing to 3.1 min.", "r²SCAN single point, 26 runs (spin-polarised): from 14 s (16 atoms, 240 k-points, light settings) to 44 s (16 atoms, 256 k-points, light settings) on 16 vCPUs, summing to 10 min.", "r²SCAN relaxation, 5 runs (8 atoms, spin-polarised): from 15 s (448 k-points, 6 steps) to 21 s (448 k-points, 4 steps) on 16 vCPUs (AMD EPYC), summing to 93 s.", "r²SCAN single point, with its SCF unconverged, 4 runs (8 atoms, 480 k-points, spin-polarised, light settings): 3.0 to 5.8 min each on 4 vCPUs, summing to 16 min.", "r²SCAN single point, 7 runs (spin-polarised, light settings): from 67 s (8 atoms, 480 k-points) to 4.0 min (16 atoms, 256 k-points) on 16 vCPUs, summing to 16 min.", "r²SCAN single point, 3 runs (8 atoms, 480 k-points, spin-polarised, light settings): 50 to 83 s each on 4 vCPUs (AMD EPYC), summing to 3.2 min.", "r²SCAN single point (16 atoms, 256 k-points, spin-polarised, light settings): 7.0 min on 32 vCPUs (AMD EPYC).", "r²SCAN relaxation, with its SCF unconverged (8 atoms, 420 k-points, spin-polarised, 3 steps): 2.0 min on 16 vCPUs (AMD EPYC).", "r²SCAN relaxation (8 atoms, 420 k-points, spin-polarised, 17 steps): 15 min on 16 vCPUs (AMD EPYC).", "r²SCAN single point with band energies (8 atoms, 864 k-points, bands at 347 k-points, spin-polarised): 23 s on 16 vCPUs (AMD EPYC).", "Together these used 17 vCPU-hours."]}}